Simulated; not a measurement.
{"formula": "K3AlAs2", "space_group": "P-1", "property": "point defect", "of": {"defect": "Tm on K's site", "site": ["K", "2i", 0.4643, 0.4178, 0.3086]}, "method": {"name": "HSE06 supercell at one k-point, with the atoms held where r²SCAN+rVV10 left them after a search in PBEsol, and corrected for its size, with the 4f electrons of Tm held in the core, as many as Tm³⁺ has", "program": "VASP 6.6.1, with our DFT code for the band gap and the permittivities, and pydefect 0.10.1 for the correction", "known_error": "This sort of defect wasn't checked systematically, but donors' levels deeper than 0.1 eV were 0.3 eV from measured ones on average, and anion vacancies' 0.5 eV; any level at which the 4f shell of Tm gains or loses an electron is missing, and so is any charge that needs one."}, "notes": ["Only the nearest neighbours are listed, so longer bonds may be left out."], "caution": "Some of these results are doubtful; see the notes after them.", "values": {"host_band_gap_eV": 1.16, "stable_charges": [2, 1, 0], "further_charges_may_be_stable": true, "transition_levels": [{"charges": "+2/+1", "above_valence_band_eV": 0.7, "below_conduction_band_eV": 0.46}, {"charges": "+1/0", "above_valence_band_eV": 0.9, "below_conduction_band_eV": 0.26}]}, "structure": {"cell": {"a": 8.983, "b": 12.05, "c": 15.443, "alpha": 96.96, "beta": 106.77, "gamma": 108}, "sites": [["K", "2i", 0.0122, 0.2611, 0.317], ["K", "2i", 0.0182, 0.101, 0.6941], ["K", "2i", 0.0698, 0.3923, 0.5897], ["K", "2i", 0.1531, 0.5812, 0.9757], ["K", "2i", 0.1701, 0.0747, 0.1562], ["K", "2i", 0.2157, 0.5809, 0.257], ["K", "2i", 0.3061, 0.8743, 0.9796], ["K", "2i", 0.3323, 0.7443, 0.6179], ["K", "2i", 0.3847, 0.3994, 0.8519], ["K", "2i", 0.3994, 0.8793, 0.4155], ["K", "2i", 0.4198, 0.0698, 0.7543], ["K", "2i", 0.4643, 0.4178, 0.3086], ["Al", "2i", 0.0867, 0.2318, 0.9468], ["Al", "2i", 0.1683, 0.1109, 0.5098], ["Al", "2i", 0.4173, 0.3559, 0.5088], ["Al", "2i", 0.4287, 0.2815, 0.0771], ["As", "2i", 0.1337, 0.9061, 0.54], ["As", "2i", 0.172, 0.7942, 0.1586], ["As", "2i", 0.2269, 0.373, 0.0948], ["As", "2i", 0.2775, 0.1284, 0.9315], ["As", "2i", 0.2852, 0.5112, 0.4614], ["As", "2i", 0.3023, 0.6635, 0.8147], ["As", "2i", 0.3071, 0.1582, 0.3916], ["As", "2i", 0.3661, 0.2797, 0.646]], "relaxed_in": "r²SCAN+rVV10", "starting_structure": "a measured one from the Crystallography Open Database"}, "ground_state": {"method": "r²SCAN+rVV10", "program": "our DFT code", "energy_above_hull_meV_per_atom": 0, "magnetic_order": "none"}, "notes_on_the_results": {"notes": ["Charges from +2 to 0 were calculated, in a supercell of 96 atoms whose images lie 12.6 Å apart. There, at one mean-value k-point, away from Γ, VASP relaxed 14 defect structures with PBEsol, and then, with r²SCAN+rVV10, the best at each charge that the defect held. A relaxation stops, often at its first step in the second functional, once it is predicted to gain under 4 meV more in the first or 8 meV in the second, and that gain is counted. One that runs out of steps may have up to 50 meV left. The size correction (after Kumagai and Oba) uses a static permittivity of 9.0 to 13.5 by axis. Of three sites it is on the one that is lowest at a charge of +2, by 0.32 and 1.03 eV in PBEsol. Its other charges were started only there, and on another site its levels may differ. Of the twelve sites that K has, only three were calculated.", "VASP then ran HSE06 on three of the defect's structures and on the perfect cell, with the atoms held. Those are the states that were stable in r²SCAN or might become so, and the hybrid hasn't tested any other charge. The valence-band top is the perfect cell's highest level, moved by r²SCAN's step from its k-point to the true top, and the gap of 1.2 eV is HSE06's by our DFT code.", "As the Fermi level rises through the gap, the defect's charge goes from +2 to +1, then 0. (+2/+1) lies 0.70 eV above the valence-band top and 0.46 eV below the conduction-band bottom. (+1/0) lies 0.90 eV above the valence-band top and 0.26 eV below the conduction-band bottom. No negative state was found to be stable in the gap.", "Counting from the valence-band top, the study from r²SCAN+rVV10's energies, in the same gap, has (+2/+1) at 0.64 eV; (+1/0) at 0.89 eV.", "At a charge of +2, it has 5 As at 2.80 to 3.06 Å, 3 Al at 2.99 to 3.47 Å and 2 K at 3.73 to 3.81 Å, where K had 4 K at 3.16 to 3.83 Å, 6 As at 3.25 to 3.56 Å and 3 Al at 3.34 to 3.63 Å (of which 2 K are now 3.54 to 3.80 Å away and 1 As is now 3.92 Å away), and lies 0.5 Å off the site, and 2 As atoms have moved 0.6 to 0.7 Å towards the defect's site. At a charge of +1, with one unpaired electron and 58% of the atoms' spin on one Al, two As and two K, it has 5 As at 2.85 to 3.13 Å, 3 Al at 3.07 to 3.47 Å and 1 K at 3.79 Å, where K had 4 K at 3.16 to 3.83 Å, 6 As at 3.25 to 3.56 Å and 3 Al at 3.34 to 3.63 Å (of which 3 K are now 3.55 to 4.00 Å away and 1 As is now 3.84 Å away), and lies 0.4 Å off the site, and one K atom has moved 1.6 Å towards the defect's site. At a charge of 0, it has 5 As at 2.87 to 3.21 Å, 3 Al at 3.13 to 3.57 Å and 1 K at 3.79 Å, where K had 4 K at 3.16 to 3.83 Å, 6 As at 3.25 to 3.56 Å and 3 Al at 3.34 to 3.63 Å (of which 3 K are now 3.55 to 4.01 Å away and 1 As is now 3.81 Å away), and lies 0.3 Å off the site, and one K atom has moved 1.7 Å towards the defect's site.", "At a charge of 0 at least one starting structure didn't settle, or rearranged the whole cell, and is left out. The 4f electrons of Tm are held in the core, so any band edge, level or trapping that they would bring is left out. No run was made at a negative charge, since the search stops where PBEsol shows no level of the defect's own for more electrons, so such a state isn't ruled out. Not every starting structure settled in the search for a distortion that traps an electron at a charge of +2, so a lower state at a charge of +1 may have been missed.", "The charge +1 is stable by only 0.10 eV, which is within this method's error, so it may not be stable at all.", "Another form of this crystal is 3 meV per atom lower, so this one may be unstable to a distortion that this supercell can't hold.", "The remaining notes are on the crystal's structure and ground state.", "At its size, the gap in r²SCAN+rVV10 is typically 20 to 40% too narrow, by our tests, and can be under half the real one."]}, "run_times": {"this_property": ["Our DFT code, r²SCAN single point, 2 runs (48 atoms): 19 s (8 k-points) and 29 s (30 k-points) on 16 vCPUs.", "Our DFT code, r²SCAN single point with band energies, 3 runs (48 atoms, 18 k-points): from 20 s (bands at 7 k-points) to 2.4 min (bands at 94 k-points) on 16 vCPUs, summing to 3.6 min.", "Our DFT code, HSE06 single point (48 atoms, 4 k-points): 14 min on 32 vCPUs (Intel Xeon).", "Our DFT code, r²SCAN DFPT Γ-point phonons, permittivity and Born charges with their ground state (48 atoms, 18 k-points, further k-points of its own for the field's response): 93 min on 16 vCPUs (Intel Xeon).", "pydefect, finite-size charge corrections, 20 runs: 2 to 4 s each on 4 vCPUs (AMD EPYC), summing to 51 s.", "Its runs, timed or not, include those on the perfect crystal, and the semilocal search for the defect's structures."]}}